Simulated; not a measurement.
{"subject": "Diffusion of one Sb adatom on Cu(100)", "series": ["Adatoms on Cu(100), in which the adatom changes", "Sb adatoms on metals' fcc (100) faces, in which the substrate's metal changes"], "substrate": "The cell has Cu₈₀ and one adatom, in 10.07 × 10.07 Å at 90°, and is 22.6 Å high. It was cut from the fcc crystal (a = 3.561 Å in r²SCAN+rVV10), with close-packed rows along x, and its lowest 32 atoms are held. The clean slab was relaxed in each semilocal method, also from one random shake, which found nothing lower by over 0.02 eV. No other reconstruction was tried, whatever the real face does.", "method": {"r²SCAN+rVV10": "Plane-wave PAW in the DFT code, with a cutoff of 450 eV (the middle of a smooth one), 3 × 3 k-points centred on Γ, Gaussian smearing of 0.15 eV extrapolated to zero, and a dipole correction. Sites and saddles were run without spin, unless a test of each found a lower magnetic state. Each site and saddle is converged to 0.03 eV/Å on DFT's own forces, and each saddle's DFT curvature along its path is negative or nearly zero, unless a doubt says otherwise. Forces had an SCF tolerance of 1e-6 eV an atom, which is looser than the default. Each energy had the default, and the program's search for lower electronic states.", "PBEsol": "Converged in the same way at its own lattice constant (+0.1%), with a cutoff of 420 eV. Its points began at r²SCAN+rVV10's, and it had no search of its own for other sites or paths.", "RPBE": "Converged in the same way at its own lattice constant (+3.2%), with a cutoff of 420 eV. Its points began at r²SCAN+rVV10's, and it had no search of its own for other sites or paths.", "search": "The learned potential PET-MAD-S v1.6.0 and then PET-OMAD-S v1.0.0, corrected to this case's 15 r²SCAN+rVV10 points, proposed the structures. From 5 unlike places it found 1 site and traced 1 path between sites, and 2 exchanges with one surface atom, of which DFT followed the lowest if it came within about 0.6 eV of the hops. Every energy here is DFT's, but which sites a saddle joins, and the stability of each point in other directions, rest on that corrected potential.", "left_out": "The energies have no zero-point or thermal part, and no spin–orbit coupling. The cell is neutral, and the surface has no defects but those named."}, "known_errors": ["Against 87 measured barriers on flat faces, mostly of metals, r²SCAN+rVV10's median error is 26% (0.08 eV), more often too high than too low, which misses our mark of 20%. Between cases that share an adatom or a substrate and differ by over 0.1 eV, it has the right order in 169 of 186 pairs, with a mean error of 47% of the mean difference. The measurements have errors too, and those of different laboratories sometimes differ severalfold. On the 67 that all three have, the median errors are 25% in r²SCAN+rVV10, 26% in PBEsol and 19% in RPBE.", "Against 26 measured adsorption energies of metal atoms, nearly all on metals, r²SCAN+rVV10's median error is 26% (0.53 eV; always guessing the measured median gives 15%), and it binds too strongly in 21. That misses our mark of 10%.", "A harder search from other starts, begun on another potential, was made for 24 random cases of this sort. It changed none of 31 barriers by over 0.03 eV, and 2 more had a value in only one of the searches. Rearranged structures are only met by chance, and it met one over 0.1 eV below the usual search's lowest in 1 of those cases. In one its lowest site was 1.6 eV (20%) higher.", "In 15 random cases on flat metals, two more layers with a finer k-mesh and more vacuum changed barriers by a mean of 0.01 eV (2% of their mean size) and at most 0.03 eV, and adsorption energies by a mean of 0.04 eV (1% or less of their mean size) and at most 0.14 eV. In 1 case the larger cell gave no barrier. In one more the two cells' lowest sites were unlike structures, 2.8 eV apart.", "In 11 random cases on flat metals, a wider cell changed barriers by a mean of 0.01 eV (3% of their mean size) and at most 0.07 eV, and adsorption energies by a mean of 0.04 eV (1% of their mean size) and at most 0.11 eV. In one more the two cells' lowest sites were unlike structures, 1.1 eV apart."], "meanings": "An adsorption energy is from the clean slab and the free atom, and is negative where the atom binds. A barrier for hopping is the highest saddle on the lowest route that was found from the adatom's lowest site to a copy of it, less that site's energy. A structure counts as rearranged, and not as a site, if an atom of the slab has left its place, or if the adatom lies over 2 Å below where it would touch the slab from above (by covalent radii). In an exchange the adatom takes a surface atom's place, and that atom becomes the adatom. Its barrier also counts from the lowest site.", "energies_eV": {"barrier for hopping, in the easiest direction": {"r²SCAN+rVV10": 0.694, "PBEsol": 0.695, "RPBE": 0.632}, "barrier for exchange with a surface atom": {"r²SCAN+rVV10": 1.0, "PBEsol": 0.97, "RPBE": 0.83}, "adsorption energy": {"r²SCAN+rVV10": -3.824, "PBEsol": -4.024, "RPBE": -3.017}}, "agreement_between_methods": ["The barrier for hopping spans 0.063 eV among these 3 methods, or 9% of their mean size.", "The adsorption energy spans 1.007 eV among these 3 methods, or 28% of their mean size.", "Of the easiest hop and exchange, the easiest hop is lower in r²SCAN+rVV10, PBEsol and RPBE.", "They agree on the sign of each energy that more than one of them gives."], "rates_per_second": {"about": "At 25, 100, 250 and 400 °C, for crossing one copy of that saddle from the site that its barrier counts from, by transition-state theory with no tunnelling or recrossing. Every method takes r²SCAN+rVV10's prefactors, which treat the adatom alone, on a held slab, as a quantum harmonic oscillator. The prefactors haven't been checked against measurements, and an error of 0.1 eV in a barrier changes a rate 49-fold at 25 °C and 5.6-fold at 400 °C.", "hopping, in the easiest direction": {"prefactor": "2.6e12, 2.6e12, 2.6e12, 2.6e12 (from vibrations of 2.9, 2.9 and 4.4 THz at the site, and 2.9 and 4.8 THz across the saddle)", "r²SCAN+rVV10": "4.8e0, 1.1e3, 5.3e5, 1.6e7", "PBEsol": "4.6e0, 1.1e3, 5.2e5, 1.6e7", "RPBE": "5.4e1, 7.6e3, 2.1e6, 4.8e7", "fastest_over_slowest": "12, 7.1, 4, 3"}, "exchange with a surface atom": {"prefactor": "2.6e12, 2.6e12, 2.6e12, 2.6e12 (assumed to be that for hopping in the easiest direction, so these rates may be tenfold off or more)", "r²SCAN+rVV10": "3.2e-5, 8.1e-2, 6.0e2, 8.4e4", "PBEsol": "1.0e-4, 2.1e-1, 1.2e3, 1.4e5", "RPBE": "2.4e-2, 1.6e1, 2.6e4, 1.6e6", "fastest_over_slowest": "7.5e2, 2.0e2, 43, 19"}}, "routes_in_r²SCAN+rVV10": {"barrier for hopping, in the easiest direction": "Routes of this height span the whole plane. On the corrected potential one of them has 1 move, of 2.5 Å, and advances by (2.5, 0.0) Å.", "barrier for exchange with a surface atom": "On the corrected potential the Cu atom that is pushed out ends 3.9 Å from where the adatom was."}, "sites_and_saddles_in_r²SCAN+rVV10": {"lowest site": {"place": "a fourfold hollow", "nearest_neighbours_A": "4 Cu at 2.54", "height_over_the_clean_slab's_outermost_atom_A": 1.8, "most_displaced_atom_of_the_slab": "Cu, by 0.08 Å", "adatom's_Bader_charge_e": 0.0, "adatom's_Hirshfeld_moment_muB": 0.0, "change_in_the_work_function_eV": 0.08, "atoms_around_the_adatom_A": "Sb 0.00 0.00 0.00; Cu 1.30 1.30 -1.75; Cu 1.30 -1.30 -1.75; Cu -1.30 1.30 -1.75; Cu -1.30 -1.30 -1.75; Cu 0.00 0.00 -3.53"}, "saddle of the hop": {"energy_over_the_lowest_site_eV": 0.694, "place": "a bridge", "nearest_neighbours_A": "2 Cu at 2.42", "height_over_the_clean_slab's_outermost_atom_A": 1.93, "most_displaced_atom_of_the_slab": "Cu, by 0.14 Å", "adatom's_Bader_charge_e": 0.02, "adatom's_Hirshfeld_moment_muB": 0.0, "change_in_the_work_function_eV": 0.06, "adatom's_rough_share_of_the_motion_along_the_path": 0.92, "atoms_around_the_adatom_A": "Sb 0.00 0.00 0.00; Cu -1.38 0.00 -1.99; Cu 1.38 0.00 -1.99; Cu -1.25 2.48 -1.87; Cu 1.25 -2.48 -1.87; Cu -1.25 -2.48 -1.87; Cu 1.26 2.48 -1.87; Cu 0.00 -1.26 -3.68; Cu 0.00 1.26 -3.68"}, "saddle of the exchange": {"energy_over_the_lowest_site_eV": 1.0, "nearest_neighbours_A": "3 Cu at 2.47, 1 Cu at 2.81", "height_over_the_clean_slab's_outermost_atom_A": 1.24, "most_displaced_atom_of_the_slab": "Cu, by 2.01 Å, with its neighbours 2 Cu at 2.32, 1 Cu at 2.41, 1 Sb at 2.47 Å", "adatom's_Bader_charge_e": 0.02, "adatom's_Hirshfeld_moment_muB": 0.0, "change_in_the_work_function_eV": -0.02, "adatom's_rough_share_of_the_motion_along_the_path": 0.47, "atoms_around_the_adatom_A": "Sb 0.00 0.00 0.00; Cu -0.78 2.00 -1.23; Cu 2.00 -0.78 -1.23; Cu -1.75 -1.75 0.08; Cu 1.80 1.80 -1.18; Cu 0.54 0.54 -2.90; Cu -0.59 -3.25 -1.25; Cu -3.25 -0.59 -1.25; Cu -1.93 0.61 -2.95; Cu 0.61 -1.93 -2.95; Cu -1.88 -1.88 -2.90; Cu -3.25 1.90 -1.25; Cu 1.90 -3.25 -1.25"}, "end of the exchange": {"nearest_neighbours_A": "1 Cu at 2.53, 2 Cu at 2.58, 2 Cu at 2.74, 1 Cu at 2.83, 2 Cu at 2.86, 1 Cu at 3.02", "height_over_the_clean_slab's_outermost_atom_A": 0.58, "most_displaced_atom_of_the_slab": "Cu, by 2.70 Å, with its neighbours 1 Cu at 2.32, 2 Cu at 2.44, 1 Sb at 2.53 Å", "place": "in the place of the atom that it pushed out", "adatom's_Bader_charge_e": -0.01, "adatom's_Hirshfeld_moment_muB": 0.0, "change_in_the_work_function_eV": -0.17, "atoms_around_the_adatom_A": "Sb 0.00 0.00 0.00; Cu -1.61 -1.61 1.11; Cu 2.52 -0.12 -0.54; Cu -0.12 2.52 -0.54; Cu -0.15 -2.68 -0.52; Cu -2.68 -0.15 -0.52; Cu 1.15 1.15 -2.31; Cu 1.11 -1.35 -2.27; Cu -1.35 1.11 -2.27; Cu -1.38 -1.38 -2.31; Cu 2.41 2.41 -0.58; Cu 2.39 -2.65 -0.57; Cu -2.65 2.39 -0.57; Cu -2.72 -2.72 -0.60; Cu -0.12 -0.11 -4.10"}}, "clean_surface": {"work_function_eV": {"r²SCAN+rVV10": 4.6, "PBEsol": 4.63, "RPBE": 4.31}, "top_layer's_d_band_centre_from_the_Fermi_level_eV": {"r²SCAN+rVV10": {"Cu": -2.51}}}, "free_atom": {"moment_muB": {"r²SCAN+rVV10": 3.0, "PBEsol": 3.0, "RPBE": 3.0}}, "run_times": ["r²SCAN+rVV10 relaxation of a bulk metal in the DFT code (1 atoms): 8 s on 8 vCPUs (AMD EPYC).", "r²SCAN+rVV10 relaxation of a clean slab (80 atoms): 375 s on 16 vCPUs (AMD EPYC).", "search for sites and paths on the learned potential PET-MAD-S v1.6.0 (81 atoms): 131 s on 8 vCPUs (AMD EPYC).", "r²SCAN+rVV10 single points that steer the search in the DFT code, 2 runs (81 atoms): 206 to 235 s each on 16 vCPUs (AMD EPYC, Intel Xeon Platinum 8488C).", "search for sites and paths on the learned potential PET-OMAD-S v1.0.0, corrected to the DFT points so far, 2 runs (81 atoms): 199 to 218 s each on 8 vCPUs (AMD EPYC).", "r²SCAN+rVV10 points that settle a minimum, and its search for lower states, in the DFT code, 2 runs (81 atoms): 684 to 845 s each on 16 vCPUs (AMD EPYC 9755).", "r²SCAN+rVV10 points that settle a saddle, and its search for lower states, in the DFT code, 2 runs (81 atoms): 623 to 697 s each on 16 vCPUs (AMD EPYC).", "r²SCAN+rVV10 single point of a clean slab, with the search for lower states, in the DFT code (80 atoms): 395 s on 16 vCPUs (AMD EPYC).", "r²SCAN+rVV10 states of a free atom in the DFT code (1 atoms): 40 s on 8 vCPUs (AMD EPYC).", "r²SCAN+rVV10 single points for the adatom's vibrations in the DFT code, 2 runs (81 atoms): 200 to 358 s each on 16 vCPUs (AMD EPYC, AMD EPYC 9755).", "PBEsol relaxation of a bulk metal in the DFT code (1 atoms): 7 s on 8 vCPUs (AMD EPYC).", "PBEsol relaxation of a clean slab, 2 runs (80 atoms): 21 to 191 s each on 16 vCPUs (AMD EPYC).", "PBEsol single point of a clean slab, with the search for lower states, in the DFT code (80 atoms): 195 s on 16 vCPUs (AMD EPYC).", "PBEsol states of a free atom in the DFT code (1 atoms): 12 s on 8 vCPUs (AMD EPYC).", "PBEsol points that settle a minimum, and its search for lower states, in the DFT code (81 atoms): 391 s on 16 vCPUs (Intel Xeon).", "PBEsol points that settle a saddle, and its search for lower states, in the DFT code, 2 runs (81 atoms): 339 to 883 s each on 16 vCPUs (Intel Xeon).", "RPBE relaxation of a bulk metal in the DFT code (1 atoms): 6 s on 8 vCPUs (AMD EPYC).", "RPBE relaxation of a clean slab, 2 runs (80 atoms): 19 to 221 s each on 16 vCPUs (AMD EPYC).", "RPBE single point of a clean slab, with the search for lower states, in the DFT code (80 atoms): 235 s on 16 vCPUs (AMD EPYC).", "RPBE states of a free atom in the DFT code (1 atoms): 14 s on 8 vCPUs (AMD EPYC).", "RPBE points that settle a minimum, and its search for lower states, in the DFT code (81 atoms): 854 s on 16 vCPUs (Intel Xeon).", "RPBE points that settle a saddle, and its search for lower states, in the DFT code, 2 runs (81 atoms): 344 to 464 s each on 16 vCPUs (AMD EPYC 9755, Intel Xeon 6975P-C)."]}